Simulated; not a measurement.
{"formula": "Mg2GeSe4", "space_group": "Pnma", "property": "relaxed structure and ground state", "method": {"name": "BLYP", "program": "dft", "in_general": "The crystal is relaxed with density functional theory in a plane-wave PAW code, using BLYP, a GGA functional, with spin. DFT starts from a learned potential's guess (PET-MAD or PET-OMat) where that lies near the starting structure, and from the starting structure too where the guess goes far. A few collinear magnetic orders are tried wherever a moment survives, and the relaxation keeps the starting symmetry unless such an order lowers it. All this is at 0 K, for perfectly ordered crystals, without zero-point energy, spin–orbit coupling, a Hubbard U or long-range dispersion forces."}, "structure": {"cell": {"a": 13.872, "b": 8.079, "c": 6.488}, "sites": [["Mg", "4a", 0, 0, 0], ["Mg", "4c", 0.2301, 0.25, 0.4998], ["Ge", "4c", 0.4114, 0.25, 0.9145], ["Se", "4c", 0.0698, 0.25, 0.7491], ["Se", "4c", 0.4068, 0.25, 0.2844], ["Se", "8d", 0.1673, 0.5168, 0.2465]], "relaxed_in": "BLYP", "starting_structure": "a calculated one from the Materials Project", "before_relaxation": {"space_group": "Pnma", "cell": {"a": 13.5, "b": 7.854, "c": 6.338}, "sites": [["Mg", "4a", 0, 0, 0], ["Mg", "4c", 0.2308, 0.25, 0.4973], ["Ge", "4c", 0.4114, 0.25, 0.9104], ["Se", "4c", 0.0708, 0.25, 0.7481], ["Se", "4c", 0.4071, 0.25, 0.2784], ["Se", "8d", 0.1681, 0.5156, 0.245]]}}, "values": {"volume_Å3_per_atom": 25.97, "density_g_per_cm3": 3.99, "formation_energy_eV_per_atom": -0.88, "band_gap_eV": 1.29, "least_direct_gap_eV": 1.29, "magnetic_order": "none"}, "notes_on_the_results": {"notes": ["Relaxed Mg₂GeSe₄: space group Pnma, 28 atoms in the primitive cell, 25.97 Å³ per atom, 3.99 g/cm³", "Neighbours: Mg1 has 6 Se (2 at 2.77, 2 at 2.78 and 2 at 2.82 Å) [MgSe₆ octahedron, angles 82 to 98°]. Mg2 has 6 Se (1 at 2.75, 1 at 2.82 and 4 at 2.85 Å) [MgSe₆ octahedron, angles 81 to 98°]. Ge has 4 Se (1 at 2.40 and 3 at 2.44 Å) [GeSe₄ tetrahedron, angles 101 to 117°]. Se1 has 1 Ge at 2.44 Å and 3 Mg (1 at 2.75 and 2 at 2.77 Å). Se2 has 1 Ge at 2.40 Å and 3 Mg (2 at 2.78 and 1 at 2.82 Å). Se3 has 1 Ge at 2.44 Å and 3 Mg (1 at 2.82 and 2 at 2.85 Å). The shortest Mg–Ge distance is 3.58 Å.", "Formation energy: −0.880 eV per atom, from hcp Mg (space group P6_3/mmc), Ge (space group Fd-3m) and trigonal Se (space group P3_121).", "Magnetism: no moments survive from a start with parallel spins.", "Band gap (BLYP): 1.29 eV, direct, at Γ."]}, "run_times": {"this_calculation": ["The learned potential PET-MAD, first guess at the structure, which DFT may not use (28 atoms): 11 s on 4 vCPUs (Intel Xeon).", "BLYP single point, 2 runs (28 atoms): 33 s (60 k-points) and 41 s (18 k-points, spin-polarised) on 4 vCPUs (AMD EPYC).", "BLYP relaxation (28 atoms, 18 k-points, 6 steps): 15 s on 16 vCPUs (Intel Xeon).", "BLYP single point with band energies (28 atoms, 18 k-points, bands at 80 k-points): 27 s on 16 vCPUs (AMD EPYC).", "BLYP single point with band energies (28 atoms, 18 k-points, bands at 7 k-points): 18 s on 4 vCPUs (AMD EPYC).", "Together these used 18 vCPU-minutes."]}}